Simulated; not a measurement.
{"formula": "Na2Cr2O7", "space_group": "P-1", "property": "effective masses", "method": {"name": "r²SCAN without spin–orbit coupling or phonons, as the bare bands' conductivity masses, averaged over each edge's carriers at 300 K", "program": "The DFT code and BoltzTraP2 26.3.1"}, "notes": ["A carrier's mass is the harmonic mean over directions.", "The distance to the next band is the least at one k-point, among the states within 0.1 eV of the edge.", "A density-of-states mass gives the effective density of states at 300 K, and can lie under the conductivity mass where a band isn't parabolic.", "Values are capped at 50 mₑ. A heavier mass is only rough, and the interpolation's noise can make it far too light.", "Coordinates of k are in the reciprocal axes of the conventional cell.", "The remaining notes are on the crystal's structure and ground state.", "In a chromate or an alkali metal's vanadate, the gap in r²SCAN can be too wide, as four were by 15 to 23% in our tests."], "caution": "Some of these results are doubtful; see the notes after them.", "structure": {"cell": {"a": 7.698, "b": 9.252, "c": 9.936, "alpha": 75.97, "beta": 70.97, "gamma": 70.38}, "sites": [["Na", "2i", 0.0254, 0.0982, 0.2382], ["Na", "2i", 0.033, 0.2663, 0.8547], ["Na", "2i", 0.4682, 0.7897, 0.3194], ["Na", "2i", 0.473, 0.3921, 0.2788], ["Cr", "2i", 0.1719, 0.5899, 0.5813], ["Cr", "2i", 0.2059, 0.1565, 0.4915], ["Cr", "2i", 0.2979, 0.3735, 0.0343], ["Cr", "2i", 0.3207, 0.9091, 0.9478], ["O", "2i", 0.0723, 0.3337, 0.4125], ["O", "2i", 0.0929, 0.1206, 0.6578], ["O", "2i", 0.1164, 0.311, 0.0603], ["O", "2i", 0.1442, 0.8637, 0.9327], ["O", "2i", 0.2062, 0.4154, 0.664], ["O", "2i", 0.2265, 0.0223, 0.4049], ["O", "2i", 0.2296, 0.6956, 0.6575], ["O", "2i", 0.2392, 0.5248, 0.1095], ["O", "2i", 0.2933, 0.914, 0.114], ["O", "2i", 0.3012, 0.5926, 0.4164], ["O", "2i", 0.3304, 0.0753, 0.8537], ["O", "2i", 0.3988, 0.4066, 0.8658], ["O", "2i", 0.4102, 0.1793, 0.4748], ["O", "2i", 0.4664, 0.2324, 0.1197]], "relaxed_in": "r²SCAN", "starting_structure": "a calculated one from the Materials Project"}, "values": {"electron_mass_mₑ": 24, "electron_masses_by_direction_mₑ": {"at 20° from [1−10]": 13, "at 16° from [110]": 39, "at 12° from c": 42}, "electron_density_of_states_mass_mₑ": 13, "effective_density_of_conduction_states_at_300_K_per_cm3": 1.2e+21, "conduction_bottom_at": "zone-boundary point k = (0, 0, 0.5)", "distance_to_the_next_conduction_band_eV": 0.0, "hole_mass_mₑ": 15, "hole_masses_by_direction_mₑ": {"at 6° from a": 8.1, "at 11° from the normal to the ab plane": 16, "at 4° from the normal to the ac plane": "over 50"}, "hole_density_of_states_mass_mₑ": 8.7, "effective_density_of_valence_states_at_300_K_per_cm3": 6.5e+20, "valence_top_at": "zone-boundary point k = (0.5, 0, 0.5)", "distance_to_the_next_valence_band_eV": 0.01}, "ground_state": {"method": "r²SCAN", "program": "dft", "energy_above_hull_meV_per_atom": 0, "magnetic_order": "none"}, "notes_on_the_results": {"notes": ["Holes, whose edge lies at the zone-boundary point k = (0.5, 0, 0.5): 8.10 mₑ at 6° from a, 16.5 at 11° from the normal to the ab plane and 71 at 4° from the normal to the ac plane, with a harmonic mean of 15.1. Their density-of-states mass, with all bands and valleys, is 8.73 mₑ. At the edge's own wavevector, the next band lies 0.12 eV lower. Among the states within 0.1 eV of the edge, that vertical distance falls to about 0.01 eV."], "on_the_method": {"known_error": "We have no test on bands as narrow as its electrons' and holes', whose masses depend strongly on the functional, and whose real carriers often hop as small polarons."}}, "run_times": {"this_property": ["r²SCAN single point with band energies, 4 runs (44 atoms, 18 k-points): from 27 s (bands at 51 k-points) to 81 s (bands at 320 k-points) on 16 vCPUs (AMD EPYC), summing to 4.0 min.", "BoltzTraP2, band interpolation and Boltzmann transport (44 atoms, 23 bands, 227 irreducible k-points): 5 s on 4 vCPUs (AMD EPYC).", "Together these used 64 vCPU-minutes."]}}